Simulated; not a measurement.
{"formula": "GaVMoO6", "space_group": "P4_2nm", "property": "altermagnetism and spin splitting", "method": {"name": "r²SCAN+U (U = 1 eV on V and 2.7 eV on Mo)", "program": "dft", "known_error": "Its classing of a given order agreed with a second analysis for all 137 antiferromagnets in our tests, so it is as sure as the calculated order and structure."}, "notes": ["In the calculated order, spins are parallel out to 3.00 Å, and opposed in half of the Mo–V pairs at 3.55 Å and in all of the Mo–Mo pairs at 4.50 Å. The real crystal's pattern can be another.", "The remaining notes are on the crystal's structure and ground state.", "The gap in r²SCAN+U may be too narrow, but a U on Mo or W can also open a gap in a crystal that is really a metal.", "r²SCAN+U can choose the wrong magnetic order, or give one to a crystal that really has none.", "A U can give moments to a compound with one d electron that really has none, as it does the metal SrVO₃, and VO₂, whose ions really pair."], "structure": {"cell": {"a": 4.502, "c": 9.159}, "sites": [["Ga", "2a", 0, 0, 0], ["V", "2a", 0, 0, 0.3369], ["Mo", "2a", 0, 0, 0.665], ["O", "4c", 0.1957, 0.1957, 0.4982], ["O", "4c", 0.201, 0.201, 0.1691], ["O", "4c", 0.2054, 0.2054, 0.8336]], "relaxed_in": "r²SCAN+U (U = 1 eV on V and 2.7 eV on Mo)", "starting_structure": "a calculated one from the Alexandria database"}, "values": {"is_altermagnet": false, "largest_spin_moment_within_a_sphere_μB": 0.84, "best_other_order_less_best_altermagnet_meV_per_magnetic_atom": -2.7}, "ground_state": {"method": "r²SCAN+U", "program": "dft", "energy_above_hull_meV_per_atom": 18, "magnetic_order": "antiferromagnetic"}, "notes_on_the_results": {"notes": ["It isn't an altermagnet, since a translation takes one spin's atoms to the other's, which makes the two spins' bands the same at every k-point. Of the orders that were searched, the best altermagnet lies 2.7 meV per V or Mo atom higher."]}}